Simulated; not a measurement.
{"formula": "Ba3Al3P5", "space_group": "R-3c", "property": "surface energy and band edges", "of": {"face": "(0 1 -1 2)", "termination": "Al, with P at 0.21 Å and Ba at 0.57 Å beneath it as cut"}, "method": {"name": "r²SCAN+rVV10 on a slab, with HSE06 for the band edges that are marked so", "program": "dft", "known_error": "In our tests on ten faces, ionisation energies were on average 0.4 eV off in HSE06 and 0.8 in r²SCAN, and up to 1.1 and 1.7 too low (MgO), and seven faces' affinities 0.3 and 0.4 eV off on average, and up to 0.9 and 1.2; the surface energy is untested."}, "notes": ["The cut breaks 8.5 Ba–P (3.15 to 3.37 Å) and 2.1 Al–P (2.40 Å) bonds per nm², for the two new faces together.", "The slab is bare and stoichiometric. A learned potential (PET-OMat) chose its cut and starting positions, from which r²SCAN+rVV10 relaxed it, with its middle held. A reconstruction may have been missed.", "The remaining notes are on the crystal's structure and ground state.", "The gap in r²SCAN+rVV10 is typically 20 to 30% too narrow, by our tests."], "values": {"surface_energy_J_per_m2": 0.65, "ionisation_energy_eV": 4.18, "electron_affinity_eV": 2.46, "ionisation_energy_hse06_eV": 4.39, "electron_affinity_hse06_eV": 2.27, "gap_at_face_eV": 1.72, "tensile_surface_stress_averaged_over_directions_N_per_m": 0.6, "outer_atoms_move_out_from_slab_middle_A": {"Al": -0.33}}, "structure": {"cell": {"a": 14.593, "c": 29.032}, "sites": [["Ba", "6a", 0, 0, 0.25], ["Ba", "12c", 0, 0, 0.1006], ["Ba", "36f", 0.0231, 0.473, 0.3262], ["Al", "18e", 0.2704, 0, 0.25], ["Al", "36f", 0.0311, 0.4763, 0.0485], ["P", "18e", 0.6347, 0, 0.25], ["P", "36f", 0.0416, 0.2269, 0.9303], ["P", "36f", 0.0634, 0.2018, 0.3116]], "relaxed_in": "r²SCAN+rVV10", "starting_structure": "a measured one from the Crystallography Open Database", "slab": {"atoms": 198, "thickness_A": 28.6, "surface_cell": {"a": 12.83, "b": 14.59, "gamma": 90.0}}}, "ground_state": {"method": "r²SCAN+rVV10", "program": "dft", "energy_above_hull_meV_per_atom": 0, "magnetic_order": "none"}, "run_times": {"this_property": ["The learned potential PET-OMat, first guess at the structure, which DFT may not use (66 atoms): 9 s on 4 vCPUs (Intel Xeon).", "The learned potential PET-OMat, screening and relaxations of candidate slabs, 5 runs: from 8 s (at most 128 atoms) to 19 min (at most 200 atoms, 11 faces) on 16 vCPUs, summing to 24 min.", "r²SCAN+rVV10 relaxation in a fixed cell, 8 runs (4 k-points, cell with vacuum): from 35 s (66 atoms, 6 steps) to 5.0 min (198 atoms, 4 steps) on 16 vCPUs, summing to 16 min.", "r²SCAN+rVV10 single point, 20 runs: from 9 s (66 atoms, 1 k-point, cell with vacuum) to 6.4 min (132 atoms, 25 k-points, cell with vacuum) on 16 vCPUs, summing to 28 min.", "r²SCAN+rVV10 single point with band energies, 5 runs: from 10 s (66 atoms, 9 k-points, bands at 1 k-point) to 7.4 min (132 atoms, 4 k-points, bands at 14 k-points, cell with vacuum) on 16 vCPUs, summing to 20 min.", "HSE06 single point with band energies (66 atoms, 4 k-points, bands at 1 k-point): 39 s on 32 vCPUs (Intel Xeon).", "HSE06 single point, 4 runs (1 k-point, cell with vacuum): from 31 s (66 atoms) to 1.9 min (132 atoms) on 16 vCPUs (AMD EPYC), summing to 5.0 min.", "Together these used 25 vCPU-hours.", "These runs were for 6 cuts of its faces together."]}}